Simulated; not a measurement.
{"formula": "MnInF3", "space_group": "P-1", "property": "lattice thermal conductivity", "of": {"temperature_K": 300}, "method": {"name": "harmonic phonons by finite displacements in r²SCAN+U+rVV10", "program": "Our DFT code for the forces and phonopy 4.13 for the interpolation, with our own scripts for the force constants and sums", "known_error": "In our tests of r²SCAN, 11 of 136 crystals with a measured structure had an imaginary mode, and in 7 crystals whose lowest mode was at 20i to 73i cm⁻¹, VASP's lay within 9 cm⁻¹ of it."}, "notes": ["Wavevectors q are in the reciprocal axes of the conventional cell.", "The remaining notes are on the crystal's structure and ground state.", "In our tests on five chlorides and bromides, the gap in r²SCAN with a U was up to 1.5 eV too narrow. We have tested no fluoride, whose gap may be several eV too narrow.", "r²SCAN+U+rVV10 can choose the wrong magnetic order, or give one to a crystal that really has none."], "caution": "Some of these results are doubtful; see the notes after them.", "structure": {"cell": {"a": 4.272, "b": 5.878, "c": 6.909, "alpha": 98.72, "beta": 92.99, "gamma": 109.55}, "sites": [["Mn", "2i", 0.1203, 0.2687, 0.4209], ["In", "2i", 0.3852, 0.7628, 0.1047], ["F", "2i", 0.0489, 0.893, 0.3295], ["F", "2i", 0.0711, 0.3636, 0.146], ["F", "2i", 0.3416, 0.6496, 0.554]], "relaxed_in": "r²SCAN+U+rVV10 (U = 1.7 eV on Mn)", "starting_structure": "a calculated one from the Alexandria database"}, "values": {"conductivity_W_per_m_K": null}, "ground_state": {"method": "r²SCAN+U+rVV10", "program": "our DFT code", "energy_above_hull_meV_per_atom": 88, "magnetic_order": "antiferromagnetic"}, "notes_on_the_results": {"notes": ["No conductivity was calculated, since the Boltzmann equation needs every phonon to be real.", "There are imaginary modes at 4 of the 8 wavevectors that were calculated. The lowest calculated mode is 40i cm⁻¹ at q = (1/2, 0, 0). It has 56% of its kinetic energy on In and 42% on F. F moves furthest. So the crystal would distort at 0 K, unless zero-point motion prevents it. Heat can make such a structure stable, which harmonic phonons can't show.", "The remaining notes are on the crystal's structure and ground state.", "The crystal's relaxation began in space group C2/m with 10 atoms in the primitive cell, and didn't keep that symmetry.", "Another structure of this formula, one from the Materials Project in space group R3m, lies 33 meV per atom below the crystal."]}, "run_times": {"this_property": ["Our DFT code, r²SCAN+U+rVV10 single point, 145 runs (spin-polarised): from 18 s (20 atoms, 96 k-points) to 62 s (40 atoms, 48 k-points) on 16 vCPUs (AMD EPYC), summing to 88 min.", "Our DFT code, PBEsol+U single point (20 atoms, 36 k-points, spin-polarised): 17 s on 4 vCPUs (AMD EPYC).", "Our DFT code, PBEsol+U single point (20 atoms, 144 k-points, spin-polarised): 18 s on 16 vCPUs (AMD EPYC).", "Our DFT code, PBEsol+U relaxation (20 atoms, 36 k-points, spin-polarised, 8 steps): 15 s on 16 vCPUs (AMD EPYC).", "Our DFT code, PBEsol+U single point with band energies, 2 runs (20 atoms, 144 k-points, spin-polarised): 22 s (bands at 31 k-points) and 40 s (bands at 146 k-points) on 16 vCPUs (AMD EPYC).", "Our DFT code, PBEsol+U DFPT permittivity and Born charges with their ground state (20 atoms, 60 k-points, further k-points of its own for the field's response, spin-polarised): 78 s on 16 vCPUs (AMD EPYC).", "phonopy, phonon spectrum and thermal properties from given force constants (10 atoms): 5 s on 4 vCPUs (AMD EPYC).", "phonopy, phonon density of states from given force constants (10 atoms): 2 s on 4 vCPUs (AMD EPYC).", "Together these used 24 vCPU-hours."]}}